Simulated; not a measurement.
{"formula": "Hf2TaNi", "space_group": "P4/mmm", "property": "electric field gradients and quadrupole couplings", "method": {"name": "r²SCAN", "program": "our DFT code", "known_error": "In our tests on 74 crystals, 83 quadrupole couplings of various elements lay typically 10% from the measured ones, and within 25% four times in five, though small ones can be far off."}, "notes": ["The gradients are for atoms at rest. Vzz is the tensor's principal value of largest size. A coupling is the size of eQVzz/h, for the isotope's tabulated quadrupole moment Q (Stone, IAEA, INDC(NDS)-0833, 2021).", "Spin–orbit coupling is left out, which can move the gradients at and beside Hf and Ta. In our tests it moved some heavy elements' by next to nothing, and Bi's in Bi₂Se₃ by over half.", "The gradient at Ni is less sure than the known error says. In our repeats of gradients over 0.3 × 10²¹ V/m² that passed our other checks, our DFT code's and VASP's sizes differed by over a quarter at 17 of 48 sites of Ni and 12 of 44 of Ir, against 4% of all others."], "caution": "Some of these results are doubtful; see the notes after them.", "values": {"sites": {"Hf": {"Vzz_1e21_V_per_m2": -3.73, "asymmetry": 0.0, "Vzz_axis": "along c", "isotope": "177Hf", "quadrupole_coupling_size_MHz": 304, "highest_NQR_line_MHz": 65.2}, "Ta": {"Vzz_1e21_V_per_m2": -1.81, "asymmetry": 0.0, "isotope": "181Ta", "quadrupole_coupling_size_MHz": 139, "highest_NQR_line_MHz": 29.8}, "Ni": {"Vzz_1e21_V_per_m2": -2.04, "asymmetry": 0.0, "isotope": "61Ni", "quadrupole_coupling_size_MHz": 7.98, "highest_NQR_line_MHz": 3.99}}}, "structure": {"cell": {"a": 3.081, "c": 7.547}, "sites": [["Hf", "2g", 0, 0, 0.2792], ["Ta", "1c", 0.5, 0.5, 0], ["Ni", "1d", 0.5, 0.5, 0.5]], "relaxed_in": "r²SCAN", "starting_structure": "a calculated one from the Alexandria database"}, "ground_state": {"method": "r²SCAN", "program": "our DFT code", "energy_above_hull_meV_per_atom": 94, "magnetic_order": "none"}, "notes_on_the_results": {"notes": ["At Ta and Ni, a coarser mesh of k-points may change the gradient by up to a quarter, or by 0.04 × 10²¹ V/m² where it is small."]}, "run_times": {"this_property": ["Our DFT code, r²SCAN single point with electric field gradients (4 atoms, 13,520 k-points): 21 s on 16 vCPUs (AMD EPYC).", "Our DFT code, r²SCAN single point with electric field gradients (4 atoms, 5,408 k-points): 37 s on 4 vCPUs (AMD EPYC).", "Together these used 8.1 vCPU-minutes."]}}